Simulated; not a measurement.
{"formula": "Cs2LiAsS4", "space_group": "Fddd", "property": "orbital make-up of the electronic states", "method": {"name": "r²SCAN+rVV10, with Löwdin's projections of the states", "program": "our DFT code", "known_error": "In our tests on 61 crystals, our DFT code and VASP agreed within 0.05 eV on a centre and 1 point on a share nine times in ten, but another choice of orbitals often changes a share by 10 to 60% of itself, and typically moves a centre by 0.1 eV, or by 0.3 for an early metal's d and 0.7 for a metal's p."}, "notes": ["Our DFT code projects the states on free atoms' orbitals, made orthogonal by Löwdin's method, and our own script averages over energy, so counts and shares are approximate.", "A shell's centre is the mean energy of the middle 80% of its filled states, over all its element's atoms, and its marks are the means around their 10% and 90% points. Its count includes its share of the bonds, so a formally empty shell has one too.", "Energies are from the valence-band top, and states are counted down to −17 eV. A shell may have gaps between its marks, so its centre is a mean and needn't be a level. Weight in a distant band can pull a mark far out, and the centre too.", "The shares of the highest filled and the lowest empty state are means over any states that are degenerate with them. Those within 0.3 eV can differ, since a flatter band nearby can outweigh that state.", "The rest of the states lies in shells that aren't named, such as most elements' outer s, or in no orbital, as between the atoms. Most metals' empty p shells aren't projected on, so their neighbours' counts and shares take in part of that weight.", "The empty d shell of Cs isn't projected on, so the other atoms' shares take in part of that weight.", "These states are calculated without spin–orbit coupling, which would split Cs 5p.", "The remaining notes are on the crystal's structure and ground state.", "The gap in r²SCAN+rVV10 is typically 20 to 30% too narrow, by our tests."], "values": {"filled_shells": {"Cs 5p": {"electrons_per_atom": 6.0, "centre_eV": -7.62, "lower_mark_eV": -7.9, "upper_mark_eV": -7.4}, "As 4s": {"electrons_per_atom": 1.4, "centre_eV": -12.67, "lower_mark_eV": -15.0, "upper_mark_eV": -7.6}, "As 4p": {"electrons_per_atom": 2.8, "centre_eV": null, "lower_mark_eV": null, "upper_mark_eV": -3.9}, "S 3p": {"electrons_per_atom": 4.9, "centre_eV": -1.5, "lower_mark_eV": -4.6, "upper_mark_eV": -0.3}}, "shares_within_0.3_eV_of_the_valence_band_top_percent": {"S 3p": 98, "the rest": 2}, "shares_within_0.3_eV_of_the_conduction_band_bottom_percent": {"S 3p": 57, "As 4s": 25, "the rest": 17}, "shares_of_the_highest_filled_state_percent": {"S 3p": 99, "the rest": 1}, "shares_of_the_lowest_empty_state_percent": {"S 3p": 57, "As 4s": 24, "the rest": 19}}, "structure": {"origin_choice": 2, "cell": {"a": 5.879, "b": 13.419, "c": 24.481}, "sites": [["Cs", "16g", 0.125, 0.125, 0.3015], ["Li", "8a", 0.125, 0.125, 0.125], ["As", "8b", 0.125, 0.125, 0.625], ["S", "32h", 0.0937, 0.2823, 0.8248]], "relaxed_in": "r²SCAN+rVV10", "starting_structure": "a calculated one from the Alexandria database"}, "ground_state": {"method": "r²SCAN+rVV10", "program": "our DFT code", "energy_above_hull_meV_per_atom": 30, "magnetic_order": "none"}, "notes_on_the_results": {"notes": ["Part of As 4p lies far down, among the s bands, which pull its lower mark down to −12.0 eV, and can pull its centre too, which comes out at −6.48 eV, so neither is given as a value.", "The highest energy at which Cs 5p holds most of the states is −7.20 eV, and the next band begins 2.90 eV above that.", "The remaining notes are on the crystal's structure and ground state.", "The crystal lies 30 meV per atom above another structure of this formula, one from our own calculations in space group Fddd too but with its atoms arranged differently."]}, "run_times": {"this_property": ["Our DFT code, r²SCAN+rVV10 single point with density of states (16 atoms, 5×5×5 k-mesh, 11×11×11 k-mesh for the density of states): 86 s on 16 vCPUs (Intel Xeon)."]}}